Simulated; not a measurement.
{"material": "amorphous Ge₄₈Se₃₇Te₁₅", "family": "selector and phase-change alloys", "design": {"base": "Ge", "second": "Te", "second_percent": 15, "third": "Se", "third_percent": 37, "fourth": null, "fourth_percent": 0}, "nominal_atomic_percent": {"Ge": 48.0, "Se": 37.0, "Te": 15.0}, "method": "One cell of this glass, which learned potentials quenched from the melt and DFT then relaxed. One cell's values scatter about the glass's. The melts were cooled under a load, which was chosen to bring six trial glasses near their measured densities. So fast a quench leaves more disorder than a real glass has, and the composition may really crystallise or unmix. VASP then calculated the cells in r²SCAN+rVV10 at one k-point, without spin. A cell counts as relaxed if no force is over 0.15 eV/Å. A learned potential proposes how the ions follow a strain or a field, and directions in which it slides are pinned. That can leave one cell's modulus a fifth too high. The moduli are Voigt's averages, an upper bound. Neighbours are counted within 0.4 Å of the sum of their covalent radii but not across four-membered rings, and their means are over the atoms. The mean bond length averages each kind of bond's median. The formation energy is from the elements' crystals and molecules, whose runs had their own cutoff and k-meshes, with no correction. The electrons' responses are plain r²SCAN's. The spectrum is of independent electrons on a finer mesh, with the empty bands raised by HSE06's shift. Tauc's line is fitted where α is 100,000 to 400,000 per cm. The index is at 1550 nm, from that spectrum alone. The index leaves out the defects' absorption, below the Tauc gap or under 0.25 eV in r²SCAN. A nearly gapless cell's index can be a fifth from the others'.", "check_against_measurements": {"summary": "Against measurements on chalcogenide films and glasses, this method's mean error, and its root-mean-square error in a change, were: density 3% low and 4% (32 cases, and 1 with no value); Young's modulus 14% low and 20% (32 cases); index 7% high and 11% (18 cases); dielectric constant κ 4% high and 24% (8 cases, and 2 with no value); Tauc gap 22% low and 29% (27 cases). Over amorphous materials of all sorts, they were 1% high and 2% for 50 bond lengths, and 1% high and 13% for 53 coordination numbers. Between like materials the Tauc gap did no better than predicting no change. There were too few cases to judge dielectric constant κ. No formation energy or thermal conductivity was compared.", "properties": {"density": {"bar": "met", "least_change_taken_as_resolved": "10%"}, "Young's modulus": {"bar": "missed, with an error in a change of 20%, against a bar of 13% and 44% for predicting no change", "least_change_taken_as_resolved": "22%"}, "refractive index": {"bar": "missed, with an error in a change of 11%, against a bar of 3.5% and 22% for predicting no change", "least_change_taken_as_resolved": "13%"}, "mean bond length": {"bar": "missed, with an error in a change of 2.7% among films, against a bar of 2% and 22% for predicting no change", "least_change_taken_as_resolved": "4%"}, "mean coordination number": {"bar": "missed, with an error in a change of 13% (15% among films), against a bar of 10% and 69% for predicting no change", "least_change_taken_as_resolved": "17%"}}, "failed": {"Tauc gap, between like materials": "an error in a change of 29%, against a bar of 9% and 24% for predicting no change"}}, "atoms_in_the_cell": {"Ge": 48, "Se": 37, "Te": 15}, "density_g_per_cm3": 5.001, "youngs_modulus_gpa": 29.677, "mean_coordination": 3.02, "mean_bond_length_angstrom": 2.539, "formation_energy_ev_per_atom": -0.075, "bulk_modulus_gpa": 23.098, "shear_modulus_gpa": 11.54, "failures": [], "structure_from_the_learned_potential": {"cubic_cell_side_angstrom": 14.081, "positions_angstrom": {"Ge": [[6.015, 5.401, 12.031], [5.582, 13.588, 0.096], [6.049, 5.512, 1.974], [0.605, 9.639, 6.344], [12.131, 6.516, 11.197], [1.029, 7.138, 0.71], [6.625, 9.087, 2.759], [10.353, 13.364, 6.326], [1.922, 6.22, 11.373], [3.138, 8.423, 8.624], [9.873, 5.438, 7.736], [0.794, 4.501, 9.536], [0.477, 14.001, 11.349], [6.885, 11.195, 4.919], [2.29, 12.486, 7.993], [3.095, 5.425, 4.471], [8.958, 11.238, 6.401], [6.403, 4.041, 6.523], [9.717, 5.741, 3.975], [10.389, 13.425, 9.9], [10.08, 9.016, 6.84], [4.904, 10.839, 12.299], [8.607, 5.285, 11.881], [6.032, 0.163, 4.07], [5.945, 1.223, 10.004], [11.768, 6.733, 8.832], [6.746, 3.457, 8.996], [7.755, 5.971, 5.552], [7.539, 2.243, 13.162], [12.114, 11.077, 2.141], [11.521, 3.904, 3.977], [4.22, 7.146, 12.379], [0.283, 11.972, 1.598], [2.456, 1.84, 4.728], [9.671, 7.617, 2.272], [6.89, 13.848, 8.102], [13.853, 3.532, 13.335], [13.325, 0.563, 1.503], [3.912, 10.222, 1.573], [13.057, 8.924, 4.382], [13.52, 4.34, 2.57], [0.088, 13.792, 7.625], [2.62, 3.908, 7.66], [11.841, 12.557, 13.215], [4.08, 9.614, 5.486], [6.178, 2.696, 4.421], [11.809, 0.892, 5.087], [4.362, 0.276, 11.924]], "Se": [[5.324, 5.212, 9.776], [12.655, 0.787, 13.01], [4.895, 9.9, 7.76], [7.923, 0.763, 11.329], [5.964, 6.99, 4.133], [11.691, 3.027, 6.19], [11.871, 11.093, 4.505], [13.866, 6.053, 7.927], [2.316, 7.884, 6.199], [5.506, 8.823, 11.22], [5.492, 13.012, 6.183], [4.428, 5.405, 6.751], [9.38, 3.687, 13.465], [9.055, 4.09, 9.753], [4.189, 3.348, 3.266], [7.962, 12.98, 3.555], [5.479, 3.452, 13.289], [12.347, 4.961, 0.616], [0.767, 6.207, 3.092], [6.675, 11.503, 13.717], [10.451, 12.412, 1.073], [10.737, 11.541, 11.434], [11.98, 12.541, 7.944], [7.454, 0.783, 0.915], [4.424, 12.376, 10.547], [13.883, 11.383, 13.355], [0.813, 2.422, 2.03], [1.301, 3.913, 5.556], [11.29, 7.401, 5.475], [14.066, 0.209, 5.218], [10.026, 7.168, 12.196], [11.523, 9.113, 8.706], [12.628, 4.21, 11.237], [2.909, 10.867, 13.485], [2.261, 1.229, 12.469], [8.923, 9.45, 3.563], [1.872, 4.925, 13.463]], "Te": [[4.104, 13.546, 2.34], [1.009, 10.26, 8.935], [7.654, 7.413, 0.629], [0.01, 8.056, 11.938], [11.965, 8.501, 1.369], [3.704, 1.569, 7.323], [8.033, 7.518, 7.712], [8.029, 3.725, 2.83], [3.88, 7.477, 0.892], [13.707, 1.727, 9.229], [10.936, 1.602, 2.7], [1.404, 9.677, 2.5], [8.781, 1.285, 7.119], [8.261, 11.729, 8.973], [2.163, 11.634, 5.407]]}}, "structure_relaxed_by_dft": {"cubic_cell_side_angstrom": 14.033, "positions_angstrom": {"Ge": [[5.912, 5.404, 11.997], [5.595, 13.601, 0.011], [5.933, 5.507, 1.974], [0.538, 9.723, 6.466], [11.995, 6.44, 11.166], [1.017, 7.321, 0.824], [6.609, 9.146, 2.739], [10.298, 13.275, 6.198], [1.832, 6.18, 11.348], [3.201, 8.346, 8.567], [9.792, 5.351, 7.628], [0.714, 4.357, 9.644], [0.514, 13.889, 11.258], [6.865, 11.136, 4.932], [2.305, 12.522, 8.078], [3.008, 5.427, 4.423], [8.906, 11.18, 6.449], [6.395, 4.148, 6.46], [9.686, 5.72, 3.984], [10.495, 13.334, 9.831], [10.085, 8.973, 6.861], [4.927, 10.811, 12.155], [8.482, 5.312, 11.788], [6.061, 0.165, 4.081], [5.968, 1.246, 9.903], [11.682, 6.593, 8.792], [6.666, 3.477, 8.888], [7.661, 6.107, 5.449], [7.508, 2.248, 13.097], [12.079, 10.99, 2.155], [11.526, 3.927, 4.07], [4.133, 7.204, 12.317], [0.32, 11.948, 1.684], [2.448, 1.808, 4.723], [9.651, 7.564, 2.236], [6.887, 13.789, 8.057], [13.881, 3.473, 13.318], [13.229, 0.537, 1.532], [4.007, 10.315, 1.448], [13.063, 8.92, 4.444], [13.489, 4.279, 2.59], [0.037, 13.65, 7.613], [2.619, 3.918, 7.675], [11.839, 12.452, 13.165], [4.028, 9.527, 5.402], [6.138, 2.7, 4.461], [11.8, 0.907, 5.1], [4.371, 0.315, 11.74]], "Se": [[5.237, 5.186, 9.73], [12.636, 0.715, 12.897], [4.993, 9.746, 7.655], [7.925, 0.777, 11.268], [5.834, 7.103, 4.101], [11.752, 3.015, 6.269], [11.79, 11.057, 4.515], [13.807, 5.92, 7.963], [2.211, 7.883, 6.195], [5.604, 8.773, 11.17], [5.457, 12.917, 6.187], [4.404, 5.459, 6.693], [9.309, 3.734, 13.369], [8.961, 4.052, 9.699], [4.173, 3.348, 3.254], [8.006, 12.912, 3.601], [5.425, 3.395, 13.225], [12.244, 4.756, 0.646], [0.681, 6.224, 3.105], [6.695, 11.528, 13.562], [10.42, 12.34, 1.056], [10.893, 11.391, 11.309], [11.924, 12.359, 7.839], [7.484, 0.781, 0.897], [4.399, 12.348, 10.387], [13.887, 11.296, 13.386], [0.872, 2.362, 2.027], [1.277, 3.867, 5.55], [11.282, 7.369, 5.482], [14.028, 0.123, 5.18], [9.892, 7.197, 12.099], [11.573, 9.003, 8.689], [12.52, 4.137, 11.266], [2.899, 10.771, 13.292], [2.289, 1.362, 12.212], [8.897, 9.314, 3.646], [1.824, 5.034, 13.522]], "Te": [[4.131, 13.543, 2.285], [1.099, 10.278, 9.045], [7.543, 7.451, 0.649], [13.923, 8.037, 11.839], [11.911, 8.451, 1.238], [3.732, 1.571, 7.306], [8.028, 7.482, 7.706], [7.953, 3.736, 2.833], [3.907, 7.506, 0.933], [13.45, 1.595, 9.215], [10.878, 1.681, 2.76], [1.611, 9.749, 2.617], [8.759, 1.274, 7.085], [8.225, 11.696, 9.0], [2.193, 11.657, 5.493]]}}, "run_times": ["melt and quench on a learned NEP in LAMMPS, and an anneal on PET-MAD-S 1.6, 6 runs (100 atoms): 963 to 1,254 s each on 4 vCPUs (AMD EPYC).", "r²SCAN+rVV10 relaxation in VASP, 6 runs (100 atoms): 682 to 2,492 s each on 16 vCPUs (AMD EPYC).", "r²SCAN response to a field in VASP, 4 runs (100 atoms): 2,269 to 3,755 s each on 16 vCPUs (AMD EPYC).", "r²SCAN+rVV10 force constants in VASP, 4 runs (100 atoms): 460 to 998 s each on 16 vCPUs (AMD EPYC).", "r²SCAN+rVV10 elastic constants in VASP, with no result: 851 s on 16 vCPUs (AMD EPYC).", "HSE06 levels in VASP, 4 runs (100 atoms): 169 to 272 s each on 16 vCPUs (AMD EPYC).", "r²SCAN optical spectrum in VASP, 4 runs (100 atoms): 504 to 680 s each on 16 vCPUs (AMD EPYC).", "r²SCAN+rVV10 elastic constants in VASP, 5 runs (100 atoms): 723 to 1,589 s each on 16 vCPUs (AMD EPYC)."]}